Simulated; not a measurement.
{"step": "chd* → cyclo[CCHCH2CH2CHCH]* + H*", "abbreviations": {"chd": "1,3-cyclohexadiene, C6H8"}, "face": "Co(0001)", "about": "Part of a network of reactions for the thermal atomic layer deposition of Co on itself. The slab was cut from the crystal at rev-vdW-DF2's lattice (a = 2.478, c = 4.003 Å), and is 6.0 Å thick, with its lowest 50% of atoms held. It's a magnet in rev-vdW-DF2, with up to 1.7 μB on an atom, and the learned potentials that proposed its structures take no spin. In rev-vdW-DF2's tests of this slab with Cl, CO and an adatom, a finer k-mesh than the energies' moved an energy of adsorption by up to 0.02 eV (1.2%), a wider cell (where the site was the same) by 0.01 eV (0.7%), and more held layers by 0.02 eV (0.9%), where the percentages are of those energies' mean size. r²SCAN+rVV10 makes the clean slab a stronger magnet than rev-vdW-DF2 does (1.80 μB an atom against 1.67), and can stand apart on it: counted from CH₄ and H₂, it puts a C atom 0.67 eV higher, against at most 0.13 on the pure metals without spin.", "method": "Plane-wave PAW DFT in our DFT code. rev-vdW-DF2 made the structures and vibrations, from starts that learned potentials proposed, and r²SCAN+rVV10, optB88-vdW and RPBE are single points on those structures. optB88-vdW is close kin to rev-vdW-DF2, so their agreement shows little, and RPBE has no dispersion, so it binds large fragments too weakly. A star marks what is adsorbed. Each fragment is alone in its cell on a clean face, where a film that grows is crowded and rough. Energies are electronic, with no zero-point energy unless they say so. The slab is Co64, with its lowest 32 atoms held, in a cell of 0.85 nm² by 22.5 Å, with a dipole correction. Its k-mesh is 2×2 shifted for structures and 3×3 shifted for energies, which are extrapolated from a Gaussian smearing of 0.2 eV. Each energy had a search for lower electronic states. rev-vdW-DF2's also tested for a magnet, and the other methods have spin only where it found one. Wavenumbers are with the slab held still, so by the reduced mass the stretch of a bond to one of its atoms is too low, by up to about half where that atom is much the lighter. Reactants and products are each at their lowest found, and apart, from runs that aren't among those timed here. Free molecules and solids were relaxed in rev-vdW-DF2 too, in cells and meshes of their own, and each method has one cutoff for them and the slab. Atoms count as bonded within 1.22 times the sum of their covalent radii plus 0.1 Å, and hollows of different stacking aren't told apart.", "search": "The learned potential PET-MAD began 18 scans and 40 guesses with the bonds half made, and refined the lowest, which it also tried at 24 other places. Another learned potential climbed from 32 copies of the lowest tops. DFT tried 4 of the lowest paths, and a lower one may exist. Moves between sites and conformers are taken to be faster than the step. One calculator jumped between all these structures, which is the likely cause of any warning on its trajectory's energy.", "known_errors": ["Against 15 barriers of small molecules on Ru, Rh, Ir and NiAl, derived from measurements (three are those of functionals that match molecular beams, one of them RPBE), the mean absolute error was 0.41 eV (46% of the mean size) in rev-vdW-DF2, 0.50 (55%) in r²SCAN+rVV10, 0.35 (39%) in optB88-vdW and 0.16 (18%) in RPBE. On average rev-vdW-DF2 put the 7 from the gas 0.56 eV (77%) too low, the 5 splittings on the surface 0.29 eV (31%) too low and the 3 recombinations 0.28 eV (22%) too high. In rev-vdW-DF2, 29 differences between them of over 0.2 eV (0.87 on average) were 58% off, and 86% had the right sign. So rev-vdW-DF2 missed our pass mark (0.2 eV and 25%, with differences under 50% off and 85% right in sign). RPBE met it. Trends between faces are barely tested. No measured case had a halogen, a precursor or a large ligand, or was on Mo or a silicide.", "A random 162 steps were searched again on PET-MAD alone, about three times as hard and from another seed. In rev-vdW-DF2 its top was over 0.1 eV lower (about 14% of a typical barrier) in 24, and that much higher in 11. Only 10 of the lower ones were converged saddles that lead to the products, and those were at most 0.5 eV lower.", "As a test of the program alone, VASP made r²SCAN+rVV10 single points on the same structures for 1099 steps of smaller fragments without spin. Its barriers differed from our DFT code's by a mean 0.004 eV (0.6% of their mean size), and by at most 0.03."], "outcome": "The top is a saddle that was converged on DFT's forces, with a negative curvature along its mode. DFT relaxations from its two sides gave the structures before and after it. Those could stop at 0.05 eV/Å, so either may be a shelf and no true minimum.", "top_above_the_reactants_eV": {"rev-vdW-DF2": 0.65, "r²SCAN+rVV10": 0.76, "optB88-vdW": 0.69, "RPBE": 0.68, "range": "0.11 eV, 16% of their mean size (0.11 eV without RPBE)"}, "top_above_the_free_molecule_eV": {"rev-vdW-DF2": -1.12, "r²SCAN+rVV10": -1.13, "optB88-vdW": -0.92, "RPBE": 0.7, "range": "1.83 eV, 189% of their mean size (0.21 eV without RPBE)", "signs": "differ, but only by RPBE's"}, "reaction_energy_eV": {"rev-vdW-DF2": 0.2, "r²SCAN+rVV10": 0.28, "optB88-vdW": 0.22, "RPBE": 0.22, "range": "0.08 eV, 35% of their mean size (0.08 eV without RPBE)", "signs": "agree"}, "rates": {"about": "By transition-state theory, at kT/h over the highest in free energy of the top and the two sides, with no tunnelling, diffusion or count of equivalent paths. Where two fragments meet, a constant is per site, and is to be multiplied by both coverages. The adsorbate's atoms vibrate harmonically on a rigid slab, with imaginary modes and those under 50 cm⁻¹ raised to that, which understates the entropy of what is loosely bound.", "°C": [200, 300, 400], "forward": {"rev-vdW-DF2_zero_point_change_to_the_top_eV": -0.16, "rev-vdW-DF2_prefactor_over_the_top_at_300_°C_per_s": "9.2e+12", "log10_rate_constant_per_s": {"rev-vdW-DF2": [7.7, 8.7, 9.4], "r²SCAN+rVV10": [6.5, 7.7, 8.5], "optB88-vdW": [7.2, 8.3, 9.1], "RPBE": [7.3, 8.4, 9.1], "range": [1.2, 1.0, 0.9], "range_without_RPBE": [1.2, 1.0, 0.9]}}, "backward": {"rev-vdW-DF2_zero_point_change_to_the_top_eV": -0.03, "rev-vdW-DF2_prefactor_over_the_top_at_300_°C_per_s": "1.2e+13", "log10_rate_constant_per_s": {"rev-vdW-DF2": [8.7, 9.5, 10.1], "r²SCAN+rVV10": [8.3, 9.2, 9.8], "optB88-vdW": [8.4, 9.3, 9.9], "RPBE": [8.4, 9.3, 9.9], "range": [0.4, 0.3, 0.3], "range_without_RPBE": [0.4, 0.3, 0.3]}}, "from_the_gas": {"about": "Of an ideal gas that is trapped at every collision, and then either leaves or takes this step, on 15 sites a nm².", "collisions_per_site_and_s_at_10_Pa": [9000.0, 8200.0, 7600.0], "log10_chance_per_collision": {"rev-vdW-DF2": [0.0, 0.0, 0.0], "r²SCAN+rVV10": [0.0, 0.0, 0.0], "optB88-vdW": [0.0, 0.0, 0.0], "RPBE": [-10.8, -9.6, -8.8], "range": [10.8, 9.6, 8.8], "range_without_RPBE": [0.0, 0.0, 0.0]}}}, "in_rev-vdW-DF2": {"apart": {"chd*": "C to 1 Co (×3); C to 2 Co; H to 1 Co", "cyclo[CCHCH2CH2CHCH]*": "C to 2 Co; C to 1 Co (×3)", "H*": "H to 3 Co"}, "along_the_path": {"before": {"eV_against_the_top_on_the_structures_mesh": -0.61, "parting_C3–H4_Å": 1.12, "bonded": "C to 1 Co (×3); C to 2 Co; H to 1 Co"}, "top": {"eV_against_the_top_on_the_structures_mesh": 0.0, "parting_C3–H4_Å": 1.7, "bonded": "C to 1 Co (×3); C to 3 Co; H to 1 Co"}, "after": {"eV_against_the_top_on_the_structures_mesh": -0.39, "parting_C3–H4_Å": 2.64, "bonded": "C to 1 Co (×3); C to 3 Co; H to 3 Co"}}, "at_the_top": {"bonds_to_the_slab_Å": {"C1–Co(s)": [1.98], "C3–Co(s)": [1.89, 2.2, 2.32], "H4–Co(s)": [1.53], "C5–Co(s)": [2.07], "C13–Co(s)": [2.15]}, "own_bonds_Å": {"C1–C3": 1.47, "C3–C5": 1.43, "C5–C7": 1.52, "C7–C10": 1.53, "C1–C13": 1.43, "C10–C13": 1.52}, "bader_charge_e": -0.56, "bader_charges_e": {"C1": -0.14, "C3": -0.26, "C5": -0.13, "C7": 0.05, "C10": 0.03, "C13": -0.14}, "work_function_eV": {"clean": 5.21, "with_it": 4.09}, "d_band_centre_of_the_bonded_atoms_when_clean_eV": -1.39, "moment_of_the_cell_μB": {"clean": 106.89, "with_it": 104.77}, "largest_move_of_a_slab_atom_Å": 0.13, "wavenumbers_cm-1": "837i 79 114 141 199 214 308 323 346 426 506 540 588 680 744 758 828 834 901 936 946 971 1043 1106 1129 1167 1197 1236 1292 1311 1342 1346 1413 1435 1775 2584 2881 2934 2970 2974 2987 3014", "structure_Å": "C1 0.00 0.00 1.98; H2 -0.76 0.74 2.27; C3 1.34 0.44 1.60; H4 1.49 2.13 1.49; C5 2.48 -0.26 2.11; H6 3.40 0.31 2.29; C7 2.19 -1.38 3.09; H8 3.08 -2.01 3.23; H9 1.95 -0.92 4.07; C10 0.99 -2.24 2.66; H11 0.64 -2.85 3.50; H12 1.36 -3.02 1.93; C13 -0.18 -1.41 2.15; H14 -1.17 -1.74 2.47; Co(s) -0.05 -0.69 0.13; Co(s) 2.50 -0.65 0.07; Co(s) 1.27 1.56 0.08"}}, "notes": ["No barrier was sought between the gas and its adsorbed state."], "run_times": ["a search for a fragment's poses with the learned potential PET-MAD (78 atoms): 1,033 s on 16 vCPUs (Intel Xeon).", "a search for a step's saddles with the learned potential PET-MAD (78 atoms): 762 s on 16 vCPUs (Intel Xeon).", "rev-vdW-DF2 search for a saddle and its ends in our DFT code, with the learned potential PET-MAD choosing the steps, 2 runs (78 atoms): 1,116 to 1,441 s each on 16 vCPUs (AMD EPYC, Intel Xeon).", "rev-vdW-DF2 relaxation of a slab in our DFT code (64 atoms): 82 s on 16 vCPUs (Intel Xeon).", "rev-vdW-DF2 single point on a slab in our DFT code, with a search for lower electronic states, 3 runs (64 to 78 atoms): 138 to 294 s each on 16 vCPUs (AMD EPYC, Intel Xeon).", "r²SCAN+rVV10 single point on a slab in our DFT code, with a search for lower electronic states, 2 runs (64 to 78 atoms): 241 to 372 s each on 16 vCPUs (AMD EPYC).", "optB88-vdW single point on a slab in our DFT code, with a search for lower electronic states, 2 runs (64 to 78 atoms): 277 to 361 s each on 16 vCPUs (AMD EPYC, Intel Xeon).", "RPBE single point on a slab in our DFT code, with a search for lower electronic states, 2 runs (64 to 78 atoms): 124 to 314 s each on 16 vCPUs (AMD EPYC, Intel Xeon).", "searches for saddles and their ends with a learned potential, and not DFT (78 atoms): 13 s on one shared H100.", "rev-vdW-DF2 force constants of an adsorbate by finite differences in our DFT code, 3 runs (78 atoms): 653 to 1,645 s each on 16 vCPUs (AMD EPYC, Intel Xeon)."]}